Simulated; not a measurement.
{"formula": "Cs2SrU2O7", "space_group": "I4/mmm", "property": "relaxed structure and formation energy", "method": {"name": "r²SCAN+U (U = 1 eV on uranium)", "program": "dft", "known_error": "On oxides and halides of Ce and uranium in our tests, it missed measured formation enthalpies by 0.04 eV per atom on average."}, "notes": ["A learned potential took the relaxation's first steps, and DFT finished it. No distortion of lower symmetry was looked for, except any that an order of spins or orbitals brings, so the crystal may be unstable against one.", "The values with spin–orbit coupling rest on a further run, with no atom moved and the spins started along c. All the others leave it out.", "The hull is built from a list of measured and predicted phases of these elements, in the same method. Most of those were relaxed by a learned potential and then loosely by DFT, which in a few left the potential's cell as it was.", "The energies of the metals with a U, and of O₂, F₂ and Cl₂, each have a shift that is fitted to measured formation enthalpies.", "A label such as O1 counts that element's sites, in the structure's order.", "The formation energy is relative to bcc Cs, fcc Sr (ferromagnetic in r²SCAN, unlike the real metal; the moments lower that metal by about 8 meV per Sr atom), uranium's fitted energy and O₂'s fitted energy.", "Our list of phases has no other structure of this formula, so none was compared.", "The moments on uranium are the spins alone, without the orbital moment, which opposes the spin and is usually as large or larger. The real moments on uranium, and their order, may be quite different, or they may vanish.", "Uranium has no stable isotope, so this crystal is radioactive.", "Its gap is called direct or indirect in the zone of the magnetic cell, which is twice as large as the crystal's primitive cell and folds its bands.", "The formation energy isn't corrected for spin–orbit coupling.", "In our tests on UO₂, CeO₂ and CeF₃, the gap in r²SCAN+U was about 1 to 3 eV too narrow (against the measured gaps in Chen and Kaltsoyannis, J. Phys. Chem. C 126, 11426, 2022; Lukens et al., Chemical Science, 2023; and Itoh et al., Journal of Luminescence, 2009).", "With spin–orbit coupling a gap in r²SCAN+U is usually too narrow, so it needn't be nearer the real one than the gap without.", "r²SCAN+U can choose the wrong magnetic order, or give one to a crystal that really has none."], "caution": "Some of these results are doubtful; see the notes after them.", "structure": {"cell": {"a": 4.373, "c": 23.677}, "sites": [["Cs", "4e", 0, 0, 0.1929], ["Sr", "2a", 0, 0, 0], ["U", "4e", 0, 0, 0.4097], ["O", "2b", 0, 0, 0.5], ["O", "4e", 0, 0, 0.3255], ["O", "8g", 0, 0.5, 0.0788]], "relaxed_in": "r²SCAN+U (U = 1 eV on uranium)", "before_relaxation": {"source": "a calculated one from the Alexandria database", "space_group": "I4/mmm", "cell": {"a": 4.392, "c": 24.028}, "sites": [["Cs", "4e", 0, 0, 0.192], ["Sr", "2a", 0, 0, 0], ["U", "4e", 0, 0, 0.4106], ["O", "2b", 0, 0, 0.5], ["O", "4e", 0, 0, 0.3271], ["O", "8g", 0, 0.5, 0.0786]]}}, "values": {"formation_energy_eV_per_atom": -3.136, "energy_above_hull_meV_per_atom": 0, "band_gap_eV": 2.44, "gap_is_direct": false, "least_direct_gap_eV": 2.46, "density_g_per_cm3": 6.91, "volume_Å3_per_atom": 18.87, "magnetic_order": "antiferromagnetic", "kind_of_order_is_decided_in_this_method": true, "net_moment_μB_per_formula_unit": 0.0, "band_gap_with_spin_orbit_eV": 2.03, "dimensions_of_bonding": 3, "is_polar": false, "nearest_neighbours_Å": {"U–O": 1.99, "Sr–O": 2.87, "Cs–O": 3.12}, "neighbours": {"Cs": "9 O (4 at 3.12, 1 at 3.14 and 4 at 3.48 Å)", "Sr": "12 O (8 at 2.87 and 4 at 3.09 Å) [SrO₁₂ cuboctahedron]", "U": "6 O (1 at 1.99, 1 at 2.14 and 4 at 2.20 Å) [UO₆ octahedron, uneven bonds, angles 83 to 97°]", "O1": "2 U at 2.14 Å (180° apart) and 4 Sr at 3.09 Å", "O2": "1 U at 1.99 Å and 5 Cs (4 at 3.12 and 1 at 3.14 Å)", "O3": "2 U at 2.20 Å (166° apart), 2 Sr at 2.87 Å and 2 Cs at 3.48 Å"}, "shortest_distances_of_other_pairs_Å": {"Sr–U": 3.76, "Cs–U": 3.93}, "lowest_mixture_of_other_formulas": [{"formula": "CsUO3", "space_group": "Pm-3m", "share_of_atoms": 0.573, "formation_energy_eV_per_atom": -3.084, "structure_is_from": "the Materials Project"}, {"formula": "Sr4U2O9", "space_group": "P2_1/c", "share_of_atoms": 0.312, "formation_energy_eV_per_atom": -3.45, "structure_is_from": "the Materials Project"}, {"formula": "Cs4UO5", "space_group": "I4/m", "share_of_atoms": 0.104, "formation_energy_eV_per_atom": -2.404, "structure_is_from": "our own calculations"}, {"formula": "Cs", "share_of_atoms": 0.01}], "energy_above_that_mixture_meV_per_atom": -41}, "notes_on_the_results": {"notes": ["Through its 12 O, Sr shares faces with 4 Sr and 8 U, and corners with 4 Sr. Through its 6 O, U shares faces with 4 Sr, and corners with 5 U (U–O–U 166 to 180°). That count leaves out Cs.", "The relaxed crystal is itself among the listed phases, one built by analogy with a form of Cs₂SrTa₂O₇.", "Occupations of the f shells' natural orbitals, out of 1 for each spin, with U = 1 eV on uranium: U, majority 1.00, 0.30, 0.19 × 2, 0.09 × 2, 0.07 and minority 0.22, 0.15 × 2, 0.09 × 2, 0.07, 0.00. These 5f orbitals are found without spin–orbit coupling, which would mix them, so the real states are combinations of them.", "The electrons with a U may settle in several states, and this is the lowest that a search found in this cell."]}, "run_times": {"relaxation_and_ground_state": ["The learned potential PET-OMat, first guess at the structure, which DFT may not use (12 atoms): 10 s on 4 vCPUs (AMD EPYC).", "r²SCAN+U single point, 16 runs: from 11 s (12 atoms, 25 k-points, light settings) to 2.4 min (24 atoms, 32 k-points, spin-polarised, light settings) on 4 vCPUs (Intel Xeon), summing to 14 min.", "r²SCAN+U single point, 3 runs (24 atoms, spin-polarised): from 15 s to 39 s (both of those: 36 k-points, light settings) on 16 vCPUs, summing to 88 s.", "r²SCAN+U search for the lowest filling of the orbitals, 2 runs (spin-polarised, light settings): 20 s (12 atoms, 25 k-points) and 31 s (24 atoms, 9 k-points) on 4 vCPUs (Intel Xeon).", "r²SCAN+U relaxation (12 atoms, 49 k-points, spin-polarised, 6 steps): 1.9 min on 4 vCPUs (Intel Xeon).", "r²SCAN+U single point with band energies, 3 runs (24 atoms, spin-polarised): from 22 s (24 k-points, bands at 11 k-points) to 2.0 min (100 k-points, bands at 48 k-points) on 16 vCPUs, summing to 3.1 min.", "r²SCAN+U+SOC single point with band energies, 2 runs (24 atoms, 24 k-points): 3.3 min (bands at 11 k-points) and 45 min (with a search for the band edges over many further k-points) on 16 vCPUs.", "Together these used 15 vCPU-hours."]}}